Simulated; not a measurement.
{"formula": "YSc2AlS6", "space_group": "R3", "property": "band gap under pressure", "method": {"name": "r²SCAN, from cells of slightly less and more volume with the shape and atoms relaxed, at 0 K", "program": "dft", "known_error": "In our tests of r²SCAN on nine mostly stiff crystals without moments, the gap's dE/d ln V was on average 1.0 eV from the measured one and its dE/dP 7 meV per GPa, though a soft crystal's error per GPa can be many times that."}, "notes": ["The remaining notes are on the crystal's structure and ground state.", "The gap in r²SCAN is typically 20 to 30% too narrow, by our tests."], "caution": "Some of these results are doubtful; see the notes after them.", "values": {"gap_slope_with_pressure_meV_per_GPa": -10.1, "gap_slope_with_log_volume_eV": 0.89, "least_direct_gap_slope_with_log_volume_eV": -0.34, "hydrostatic_bulk_modulus_GPa": 87.7}, "structure": {"cell": {"a": 6.472, "c": 17.521}, "sites": [["Y", "3a", 0, 0, 0], ["Sc", "3a", 0, 0, 0.1977], ["Sc", "3a", 0, 0, 0.7024], ["Al", "3a", 0, 0, 0.5072], ["S", "9b", 0.0039, 0.3521, 0.7724], ["S", "9b", 0.0508, 0.6833, 0.2653]], "relaxed_in": "r²SCAN", "starting_structure": "a calculated one from the Alexandria database"}, "ground_state": {"method": "r²SCAN", "program": "dft", "energy_above_hull_meV_per_atom": 88, "band_gap_eV": 2.14, "magnetic_order": "none"}, "notes_on_the_results": {"notes": ["With 2% less and more volume (steps of 0.02 in ln V), and the shape and atoms relaxed, the pressure changes by +1.83 and −1.68 GPa, which is a bulk modulus of 87.7 GPa. Each 1% of volume changes a by 0.32% and c by 0.37%.", "The r²SCAN gap changes by −19 meV when squeezed and by +17 meV when stretched, so dE/d ln V is 0.89 eV and dE/dP is −10.1 meV per GPa.", "The least direct gap changes by +6 meV when squeezed and by −8 meV when stretched, so its dE/d ln V is −0.34 eV and its dE/dP is 3.9 meV per GPa.", "A slope of under 1 eV in the volume is within the method's error, so even its sign is unsure."]}, "run_times": {"this_property": ["r²SCAN relaxation in a fixed cell, 5 runs (10 atoms, 6×6×6 k-mesh): from 7 s (1 step) to 15 s (5 steps) on 16 vCPUs (AMD EPYC), summing to 55 s.", "r²SCAN single point with band energies, 3 runs (10 atoms, bands at 38 k-points): from 10 s to 11 s (both of those: 50 k-points) on 4 vCPUs (AMD EPYC), summing to 32 s.", "Together these used 17 vCPU-minutes."]}}